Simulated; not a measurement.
{"property": "charge levels of a point defect", "host": "germanium", "formula": "Ge", "space_group": "Fd-3m", "defect": "an interstitial F", "symbol": "F_i", "method": "The defects' values and the gaps are calculated by DFT, and not measured. The main ones are the hybrid HSE06's, with r²SCAN's beside them where those were obtained. The program is the DFT code, a plane-wave PAW code, at 420 eV, with one mean-value k-point in each supercell. In every functional the cell is held at r²SCAN's lattice, and the host's sites and the distances between them are r²SCAN's. At each charge r²SCAN relaxed many starts in the small cell (sites, bonds made or broken, spins and random moves), and the best of those in the main cell. HSE06 then relaxed the best few at the charges that might be stable, with further starts where a carrier might settle on one atom. In the main cell the lowest states' energies add r²SCAN's change from that k-point to a 2×2×2 mesh. Charged cells have Kumagai and Oba's correction (Phys. Rev. B 89, 195205), by our own code, with the static permittivity. Band edges are the perfect crystal's in the same functional, a hybrid's from a coarse mesh plus r²SCAN's change to a fine one, and they aren't shifted to the measured gap. As a check of the size, r²SCAN's lowest structures were relaxed again in the large cell. There is no spin–orbit coupling, dispersion term or vibrational energy. Each run's spin is collinear and fixed. Open shells with no net spin were tried only on dangling bonds in a covalent crystal, or where some moments had turned over by themselves. Holes on separate anions were mostly tried only with parallel spins, so their net spin is undecided.", "known_error": "Against 60 measured levels of pairs, most of them in Si and none a deep one in an oxide, this method's HSE06 missed by 0.09 eV on average and by at most 0.42, so close levels or spins may be in the wrong order, and 14 of the 60 came out metastable or at or beyond a band's edge. Against 18 measured binding energies HSE06 missed by 0.21 eV on average and by at most 0.74, nearly always binding too strongly. Other functionals' values weren't checked against measurements. Levels in wide-gap oxides and nitrides are probably less sure, since they move with the share of exact exchange. The large cell moved about 95% of r²SCAN's levels and bindings by 0.09 eV or less, though it tends to move a layered host's further. Searching 61 defects again, with three times the random moves, found a lower state in HSE06 for 5 of them, by 0.2 to 0.5 eV, and at 7 of 183 stable charges.", "definitions": "Each charge has the lowest sites, shape and spin that were found for it, so a level may join states on unlike sites. Levels are thermodynamic. Stable charges, structures and unlabelled values are HSE06's. A level at or just beyond an edge is of a localised state, and may lie inside the real gap, above all where HSE06's is too narrow. Another functional's values are for the same charges, from its own valence band, and may lie outside its own gap. They're left out where no such state was obtained in it, or its lowest isn't counted. A state isn't counted if a carrier has over 30% of its weight spread on the far half of the atoms, so shallow, hydrogen-like levels are missing, and such a donor or acceptor shows as charged across the gap. Nor is one in which the host breaks down at an extreme charge, by joining its anions with more holes than the parts bring or by further atoms leaving their sites, though most that have a milder charge's shape do count, as do most pairs with v_O at +2. Such states weren't searched in full. A state's energy is its cell's less the perfect cell's, with its electrons exchanged at the valence band's top and no reservoir for its atoms. Its nearest atoms are in Å from its middle. An atom's moment is the spin in its share of the cell, which can be a neighbour's dangling bond's. A small v is a vacancy.", "notes_with_values_in_HSE06_unless_they_name_another_method": [], "band_gap_eV": {"HSE06": 0.75, "r2SCAN": 0.35}, "stable_charges_in_HSE06": [1, -1], "charge_transition_levels": [{"transition": "(+1/-1)", "above_valence_band_eV": {"HSE06": 0.12, "r2SCAN": -0.09, "r2SCAN_in_the_large_cell": -0.08}, "below_conduction_band_in_HSE06_eV": 0.63}], "states": [{"method": "HSE06, with r²SCAN's change to the finer mesh in its energy", "charge": 1, "stable_for_fermi_levels_eV": [0.0, 0.12], "net_spin_μB": 0, "structure": "One F lies between the sites, with 2 Ge at 1.90 Å. Of the host's other atoms, these have drawn apart: Ge–Ge from 2.46 to 3.74 Å.", "energy_eV": {"HSE06": -806.865}, "of_which_Kumagai_Oba_correction_eV": 0.088, "nearest_atoms": ["F 0.00 0.00 0.00", "Ge 1.28 0.86 1.10", "Ge -0.88 -1.30 -1.06", "Ge -2.06 0.46 -2.25", "Ge -0.49 2.03 2.29", "Ge 2.46 2.01 -0.69", "Ge -2.02 -2.47 0.74", "Ge 0.94 -2.45 -2.19", "Ge 2.42 -0.97 2.23"]}, {"method": "HSE06, with r²SCAN's change to the finer mesh in its energy", "charge": -1, "stable_for_fermi_levels_eV": [0.12, 0.75], "net_spin_μB": 0, "structure": "One F lies between the sites, with 10 Ge at 2.38 to 2.87 Å.", "energy_eV": {"HSE06": -806.625}, "of_which_Kumagai_Oba_correction_eV": 0.055, "nearest_atoms": ["F 0.00 0.00 0.00", "Ge -1.37 -1.37 1.37", "Ge 1.41 -1.39 -1.41", "Ge 1.42 1.42 1.39", "Ge -1.39 1.42 -1.42", "Ge -2.85 0.01 -0.02", "Ge 0.01 0.01 2.86", "Ge 0.01 -2.86 -0.02", "Ge 0.01 2.87 -0.01", "Ge 2.87 0.01 -0.01", "Ge 0.01 0.01 -2.87"]}], "search": {"charges_tried": [-3, -2, -1, 0, 1, 2, 3], "r2SCAN_relaxations_in_the_small_cell": 318, "r2SCAN_relaxations_in_the_main_cell": 10, "HSE06_relaxations": 2}, "host_crystal": {"lattice": "relaxed in r²SCAN", "primitive_cell_Å": ["0.0000 2.8377 -2.8377", "-2.8373 -2.8377 0.0000", "0.0000 2.8377 2.8377"], "atoms_Å": ["Ge -2.1280 0.7094 -2.1283", "Ge -0.7093 2.1283 2.1283"], "static_permittivity_in_r2SCAN_xx_yy_zz": [17.6, 17.6, 17.6], "supercells": {"small": {"atoms": 64, "nearest_image_Å": 11.3}, "main": {"atoms": 216, "nearest_image_Å": 17.0, "matrix": [[3, 6, 3], [3, 0, 3], [3, 0, -3]], "k_point": [0.23, -0.23, -0.25]}, "large": {"atoms": 440, "nearest_image_Å": 23.7}}}, "run_times": ["search of many r²SCAN relaxations, four at a time, in the small cell, 7 runs (65 atoms): 680 to 1,867 s each on 16 vCPUs (AMD EPYC).", "r²SCAN relaxation, in the main cell: 79 s on 32 vCPUs (AMD EPYC).", "r²SCAN relaxation, in the main cell, 10 runs: 7 to 12 s each on one H100.", "HSE06 band edges, in the primitive cell (2 atoms): 10 s on 32 vCPUs (AMD EPYC).", "r²SCAN band edges, in the primitive cell, 2 runs (2 atoms): 6 to 20 s each on 32 vCPUs (AMD EPYC).", "HSE06 relaxation, in the main cell, 3 runs: 16 to 20 s each on one H100.", "r²SCAN single point, in the main cell on 2×2×2 k-points: 239 s on 32 vCPUs (AMD EPYC).", "r²SCAN single point, in the main cell on 2×2×2 k-points, 4 runs: 11 s each on one H100.", "r²SCAN single point, in the main cell, 2 runs: 5 s each on one H100.", "r²SCAN relaxation, in the large cell, 3 runs: 14 to 17 s each on one H100."]}